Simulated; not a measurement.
{"material": "amorphous Zr₅₇Nb₄₃ oxide", "family": "optical oxide films and glasses", "design": {"base": "Zr", "second": "Nb", "second_percent": 43, "third": null, "third_percent": 0, "fourth": null, "fourth_percent": 0}, "nominal_atomic_percent": {"Nb": 13.37, "O": 68.9, "Zr": 17.73}, "method": "The learned potential PET-MAD-S 1.6 cooled 6 melts of about 102 atoms (starting temperature 3800 to 4200 K) at 83 to 93 K/ps, with its pressure corrected to DFT's, to 45% of their starting temperature, and then to 300 K in a few ps. r²SCAN+rVV10 then relaxed each glass's atoms and volume at 0 K. Springs kept the hot anions from pairing. So fast a quench leaves more disorder than a real glass has, and the composition may really crystallise or unmix. VASP then calculated the cells in r²SCAN+rVV10 at one k-point, without spin. A cell counts as relaxed if no force is over 0.15 eV/Å. A learned potential proposes how the ions follow a strain or a field, and directions in which it slides are pinned. That can leave one cell's modulus a fifth too high. The moduli are Voigt's averages, an upper bound. Neighbours are counted within 1.32 times the cation's usual distance to its three nearest anions, and their means are over the cations. The mean bond length averages each kind of bond's median. The formation energy is from the elements' crystals and molecules, whose runs had their own cutoff and k-meshes, with no correction. The electrons' responses are plain r²SCAN's. The spectrum is of independent electrons on a finer mesh, with the empty bands raised by HSE06's shift. Tauc's line is fitted where α is 30,000 to 200,000 per cm, and no gap is given where it ends well below the cells' lowest transitions. The index is at 633 nm, from ε∞ in a finite field, with that spectrum's dispersion.", "check_against_measurements": {"summary": "Against measurements on dense films and bulk glasses of oxides and oxynitrides, this method's mean error, and its root-mean-square error in a change, were: density 1% low and 5% (45 cases); Young's modulus 18% low and 21% (29 cases); index 1% high and 3% (34 cases); dielectric constant κ 3% low and 37% (76 cases); Tauc gap 13% low and 23% (31 cases, and 1 with no value). Over amorphous materials of all sorts, they were 1% high and 2% for 50 bond lengths, and 1% high and 13% for 53 coordination numbers. No formation energy or thermal conductivity was compared.", "properties": {"density": {"bar": "met", "least_change_taken_as_resolved": "12%"}, "Young's modulus": {"bar": "missed, with an error in a change of 21% (23% among films), against a bar of 11% and 64% for predicting no change", "least_change_taken_as_resolved": "26%"}, "refractive index": {"bar": "missed, with an error in a change of 4.1% among films, against a bar of 3.5% and 19% for predicting no change", "least_change_taken_as_resolved": "7%"}, "dielectric constant κ": {"bar": "missed, with an error in a change of 37% (45% among films), against a bar of 15% and 90% for predicting no change", "least_change_taken_as_resolved": "57%"}, "Tauc gap": {"bar": "missed, with an error in a change of 23%, against a bar of 9% and 39% for predicting no change", "least_change_taken_as_resolved": "26%"}, "mean bond length": {"bar": "missed, with an error in a change of 2.7% among films, against a bar of 2% and 22% for predicting no change", "least_change_taken_as_resolved": "4%"}, "mean coordination number": {"bar": "missed, with an error in a change of 13% (15% among films), against a bar of 10% and 69% for predicting no change", "least_change_taken_as_resolved": "17%"}}}, "known_limit": "In the comparison with measurements, five of nine films with much La or Zr had a calculated κ of 1.6 to 1.8 times the measured one, though two of LaLuO₃ had a third too little. So a rise in κ that comes from adding either may not be real.", "density_g_per_cm3": {"mean": 5.149, "standard_error": 0.091, "cells": 6}, "youngs_modulus_gpa": {"mean": 111.354, "standard_error": 9.224, "cells": 6}, "refractive_index": {"mean": 2.209, "standard_error": 0.029, "cells": 4}, "static_dielectric_constant": {"mean": 21.5, "standard_error": 0.848, "cells": 4}, "tauc_gap_ev": {"mean": 4.353, "standard_error": 0.09, "cells": 4}, "mean_coordination": {"mean": 6.337, "standard_error": 0.122, "cells": 6}, "mean_bond_length_angstrom": {"mean": 2.079, "standard_error": 0.007, "cells": 6}, "formation_energy_ev_per_atom": {"mean": -3.287, "standard_error": 0.009, "cells": 6}, "reuss_lower_bound_on_youngs_modulus_gpa": 98.809, "neighbours": {"Nb": {"O": {"number": 5.927, "median_distance_angstrom": 1.987}}, "O": {"Nb": {"number": 1.154, "median_distance_angstrom": 1.987}, "Zr": {"number": 1.705, "median_distance_angstrom": 2.141}}, "Zr": {"O": {"number": 6.648, "median_distance_angstrom": 2.141}}}, "spectrum": {"note": "Near and below the gap it includes the defect states that so fast a quench leaves.", "photon_energy_ev": [3.4, 3.9, 4.4, 4.9, 5.4, 5.9, 6.4, 6.9, 7.4], "epsilon_2": [0.0, 0.0, 0.059, 0.629, 2.141, 3.905, 5.205, 5.776, 5.73]}, "notes_on_the_results": {"remarks": ["HSE06's highest filled and lowest empty levels at Γ, which may be a defect's, lie 4.13, 4.20, 4.21, 4.63 eV apart in the cells. It puts the six levels on each side of the gap 1.09 eV further apart, on average, than r²SCAN does.", "Tauc's line is fitted to the cells' mean r²SCAN spectrum of independent electrons, raised by that much, where α is 30,000 to 200,000 cm⁻¹. α first reaches 10,000 cm⁻¹ at 4.50 eV and 100,000 cm⁻¹ at 5.10 eV.", "The cells' own indices are 2.158, 2.245, 2.271, 2.159, and those cells' mean density is 5.092 g/cm³."]}, "run_times": ["melt and quench on the learned potential PET-MAD-S 1.6 (with VASP's single points, to correct its pressure), 5 runs (103 atoms): 8,200 to 8,566 s each on 4 vCPUs (AMD EPYC).", "r²SCAN+rVV10 relaxation in VASP, 6 runs (96 to 103 atoms): 371 to 1,684 s each on 16 vCPUs (AMD EPYC, Intel Xeon).", "r²SCAN response to a field in VASP, 4 runs (96 to 103 atoms): 1,379 to 4,146 s each on 16 vCPUs (AMD EPYC, Intel Xeon).", "r²SCAN response to a field in VASP (again, by damped steps, as the Born charges had missed their sum rule) (103 atoms): 5,649 s on 16 vCPUs (AMD EPYC).", "r²SCAN+rVV10 force constants in VASP, 4 runs (96 to 103 atoms): 750 to 791 s each on 16 vCPUs (AMD EPYC).", "r²SCAN+rVV10 elastic constants in VASP, 6 runs (96 to 103 atoms): 924 to 1,528 s each on 16 vCPUs (AMD EPYC, Intel Xeon).", "HSE06 levels in VASP, 4 runs (96 to 103 atoms): 187 to 615 s each on 16 vCPUs (AMD EPYC).", "r²SCAN optical spectrum in VASP, 4 runs (96 to 103 atoms): 682 to 1,029 s each on 16 vCPUs (AMD EPYC, Intel Xeon).", "melt and quench on the learned potential PET-MAD-S 1.6 (96 atoms): 7,180 s on 4 vCPUs (AMD EPYC)."]}